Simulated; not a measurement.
{"formula": "Ba3MgRu2O9", "space_group": "P6_3/mmc", "property": "shifts of the vibrations at Γ with pressure", "method": {"name": "harmonic modes at Γ, from force constants by displacements in r²SCAN, in cells with 2% less and more volume, with the shape and atoms relaxed, in the same magnetic order", "program": "The DFT code, with our own scripts for the modes and their slopes", "known_error": "We haven't tested a magnet's slopes against measurement, but in 14 insulators without moments, half of 62 measured slopes, all under 10 cm⁻¹ per GPa, were met within 0.4."}, "notes": ["A Grüneisen parameter is −d ln ν/d ln V, and a slope is that times the frequency over the bulk modulus, both at zero pressure and 0 K.", "In our tests, two codes' Grüneisen parameters differed by up to 0.15 for lines above 170 cm⁻¹, and mostly by up to 0.4 for those from 90 to 150, and none under 90 was compared. For a line near 90 cm⁻¹ that pressure softens fast, they were −5.9 and −4.4.", "Polar modes are taken at their transverse frequencies.", "The remaining notes are on the crystal's structure and ground state.", "r²SCAN can choose the wrong magnetic order, or give one to a crystal that really has none."], "caution": "The crystal's structure or ground state is in some doubt; see the notes after the results.", "values": {"highest_mode_slope_cm-1_per_GPa": 6.8, "highest_mode_gruneisen_parameter": 1.04, "least_gruneisen_parameter_of_modes_from_50_cm-1": -0.42, "modes": [{"frequency_cm-1": 62, "symmetry": "E2u", "allowed_in": "neither Raman nor infrared", "gruneisen_parameter": 2.5, "slope_cm-1_per_GPa": 1.3, "kinetic_energy_and_motion": "Ba 59%, O 20%, Ru 17%"}, {"frequency_cm-1": 64, "symmetry": "E2g", "allowed_in": "Raman", "gruneisen_parameter": 1.9, "slope_cm-1_per_GPa": 1.1, "kinetic_energy_and_motion": "Ba 69%, Ru 19%"}, {"frequency_cm-1": 85, "symmetry": "B1g", "allowed_in": "neither Raman nor infrared", "gruneisen_parameter": 2.8, "slope_cm-1_per_GPa": 2.0, "kinetic_energy_and_motion": "Ba 98%"}, {"frequency_cm-1": 86, "symmetry": "E1g", "allowed_in": "Raman", "gruneisen_parameter": 2.6, "slope_cm-1_per_GPa": 1.9, "kinetic_energy_and_motion": "Ba 50%, O 32%, Ru 19%"}, {"frequency_cm-1": 95, "symmetry": "A1g", "allowed_in": "Raman", "gruneisen_parameter": 2.7, "slope_cm-1_per_GPa": 2.2, "kinetic_energy_and_motion": "Ba 99%"}, {"frequency_cm-1": 96, "symmetry": "A2u", "allowed_in": "infrared", "gruneisen_parameter": 2.7, "slope_cm-1_per_GPa": 2.2, "kinetic_energy_and_motion": "Ba 95%"}, {"frequency_cm-1": 98, "symmetry": "B2u", "allowed_in": "neither Raman nor infrared", "gruneisen_parameter": 2.3, "slope_cm-1_per_GPa": 1.9, "kinetic_energy_and_motion": "Ba 97%"}, {"frequency_cm-1": 103, "symmetry": "B1g", "allowed_in": "neither Raman nor infrared", "gruneisen_parameter": 2.1, "slope_cm-1_per_GPa": 1.8, "kinetic_energy_and_motion": "Ba 97%"}, {"frequency_cm-1": 108, "symmetry": "E1u", "allowed_in": "infrared", "gruneisen_parameter": 2.3, "slope_cm-1_per_GPa": 2.1, "kinetic_energy_and_motion": "Ba 99%"}, {"frequency_cm-1": 110, "symmetry": "A2u", "allowed_in": "infrared", "gruneisen_parameter": 3.3, "slope_cm-1_per_GPa": 3.0, "kinetic_energy_and_motion": "Ba 51%, Ru 29%, O 19%"}, {"frequency_cm-1": 114, "symmetry": "E2g", "allowed_in": "Raman", "gruneisen_parameter": 2.2, "slope_cm-1_per_GPa": 2.2, "kinetic_energy_and_motion": "Ba 98%"}, {"frequency_cm-1": 119, "symmetry": "A2g", "allowed_in": "neither Raman nor infrared", "gruneisen_parameter": 3.1, "slope_cm-1_per_GPa": 3.1, "kinetic_energy_and_motion": "O 100%"}, {"frequency_cm-1": 125, "symmetry": "E1g", "allowed_in": "Raman", "gruneisen_parameter": 2.8, "slope_cm-1_per_GPa": 2.9, "kinetic_energy_and_motion": "Ba 50%, O 38%"}, {"frequency_cm-1": 132, "symmetry": "E1u", "allowed_in": "infrared", "gruneisen_parameter": 3.1, "slope_cm-1_per_GPa": 3.5, "kinetic_energy_and_motion": "Ba 48%, Ru 28%, O 23%"}, {"frequency_cm-1": 134, "symmetry": "E2u", "allowed_in": "neither Raman nor infrared", "gruneisen_parameter": 2.8, "slope_cm-1_per_GPa": 3.2, "kinetic_energy_and_motion": "Ba 41%, O 33%, Ru 25%"}, {"frequency_cm-1": 140, "symmetry": "E2g", "allowed_in": "Raman", "gruneisen_parameter": 3.0, "slope_cm-1_per_GPa": 3.6, "kinetic_energy_and_motion": "O 36%, Ru 32%, Ba 32%"}, {"frequency_cm-1": 148, "symmetry": "B1g", "allowed_in": "neither Raman nor infrared", "gruneisen_parameter": 1.7, "slope_cm-1_per_GPa": 2.1, "kinetic_energy_and_motion": "Ru 71%, O 25%"}, {"frequency_cm-1": 162, "symmetry": "B1u", "allowed_in": "neither Raman nor infrared", "gruneisen_parameter": 2.4, "slope_cm-1_per_GPa": 3.2, "kinetic_energy_and_motion": "O 100%"}, {"frequency_cm-1": 180, "symmetry": "B2g", "allowed_in": "neither Raman nor infrared", "gruneisen_parameter": 1.55, "slope_cm-1_per_GPa": 2.4, "kinetic_energy_and_motion": "O 100%"}, {"frequency_cm-1": 186, "symmetry": "E2g", "allowed_in": "Raman", "gruneisen_parameter": 1.17, "slope_cm-1_per_GPa": 1.9, "kinetic_energy_and_motion": "O 90%"}, {"frequency_cm-1": 205, "symmetry": "B2u", "allowed_in": "neither Raman nor infrared", "gruneisen_parameter": -0.14, "slope_cm-1_per_GPa": -0.2, "kinetic_energy_and_motion": "Ru 54%, O 25%, Mg 19%"}, {"frequency_cm-1": 220, "symmetry": "E1u", "allowed_in": "infrared", "gruneisen_parameter": 1.18, "slope_cm-1_per_GPa": 2.2, "kinetic_energy_and_motion": "O 96%"}, {"frequency_cm-1": 224, "symmetry": "A1u", "allowed_in": "neither Raman nor infrared", "gruneisen_parameter": 1.46, "slope_cm-1_per_GPa": 2.8, "kinetic_energy_and_motion": "O 100%"}, {"frequency_cm-1": 242, "symmetry": "A1g", "allowed_in": "Raman", "gruneisen_parameter": -0.42, "slope_cm-1_per_GPa": -0.9, "kinetic_energy_and_motion": "Ru 76%, O 23%"}, {"frequency_cm-1": 253, "symmetry": "E1g", "allowed_in": "Raman", "gruneisen_parameter": 0.68, "slope_cm-1_per_GPa": 1.5, "kinetic_energy_and_motion": "Ru 57%, O 43%"}, {"frequency_cm-1": 254, "symmetry": "A2g", "allowed_in": "neither Raman nor infrared", "gruneisen_parameter": 1.33, "slope_cm-1_per_GPa": 2.9, "kinetic_energy_and_motion": "O 100%"}, {"frequency_cm-1": 260, "symmetry": "E2u", "allowed_in": "neither Raman nor infrared", "gruneisen_parameter": 0.91, "slope_cm-1_per_GPa": 2.0, "kinetic_energy_and_motion": "O 61%, Ru 28%"}, {"frequency_cm-1": 265, "symmetry": "B1u", "allowed_in": "neither Raman nor infrared", "gruneisen_parameter": 1.29, "slope_cm-1_per_GPa": 2.9, "kinetic_energy_and_motion": "O 100%"}, {"frequency_cm-1": 306, "symmetry": "E1u", "allowed_in": "infrared", "gruneisen_parameter": 2.19, "slope_cm-1_per_GPa": 5.7, "kinetic_energy_and_motion": "Mg 64%, O 32%"}, {"frequency_cm-1": 307, "symmetry": "E2u", "allowed_in": "neither Raman nor infrared", "gruneisen_parameter": 0.96, "slope_cm-1_per_GPa": 2.5, "kinetic_energy_and_motion": "O 91%"}, {"frequency_cm-1": 311, "symmetry": "A2u", "allowed_in": "infrared", "gruneisen_parameter": 2.41, "slope_cm-1_per_GPa": 6.4, "kinetic_energy_and_motion": "Mg 85%"}, {"frequency_cm-1": 319, "symmetry": "E1u", "allowed_in": "infrared", "gruneisen_parameter": 1.08, "slope_cm-1_per_GPa": 2.9, "kinetic_energy_and_motion": "O 70%, Mg 28%"}, {"frequency_cm-1": 320, "symmetry": "E2u", "allowed_in": "neither Raman nor infrared", "gruneisen_parameter": 2.43, "slope_cm-1_per_GPa": 6.6, "kinetic_energy_and_motion": "Mg 78%, Ru 18%"}, {"frequency_cm-1": 328, "symmetry": "B2u", "allowed_in": "neither Raman nor infrared", "gruneisen_parameter": 1.16, "slope_cm-1_per_GPa": 3.2, "kinetic_energy_and_motion": "Mg 48%, Ru 28%, O 23%"}, {"frequency_cm-1": 336, "symmetry": "A2u", "allowed_in": "infrared", "gruneisen_parameter": 0.73, "slope_cm-1_per_GPa": 2.1, "kinetic_energy_and_motion": "O 68%, Ru 27%"}, {"frequency_cm-1": 345, "symmetry": "E1g", "allowed_in": "Raman", "gruneisen_parameter": 0.88, "slope_cm-1_per_GPa": 2.6, "kinetic_energy_and_motion": "O 96%"}, {"frequency_cm-1": 347, "symmetry": "E2g", "allowed_in": "Raman", "gruneisen_parameter": 0.81, "slope_cm-1_per_GPa": 2.4, "kinetic_energy_and_motion": "O 98%"}, {"frequency_cm-1": 372, "symmetry": "B1g", "allowed_in": "neither Raman nor infrared", "gruneisen_parameter": 0.62, "slope_cm-1_per_GPa": 2.0, "kinetic_energy_and_motion": "O 94%"}, {"frequency_cm-1": 380, "symmetry": "A1g", "allowed_in": "Raman", "gruneisen_parameter": 0.5, "slope_cm-1_per_GPa": 1.6, "kinetic_energy_and_motion": "O 92%"}, {"frequency_cm-1": 388, "symmetry": "E2g", "allowed_in": "Raman", "gruneisen_parameter": 0.28, "slope_cm-1_per_GPa": 0.9, "kinetic_energy_and_motion": "O 87%"}, {"frequency_cm-1": 394, "symmetry": "E1u", "allowed_in": "infrared", "gruneisen_parameter": 0.34, "slope_cm-1_per_GPa": 1.1, "kinetic_energy_and_motion": "O 82%, Ru 16%"}, {"frequency_cm-1": 402, "symmetry": "B2u", "allowed_in": "neither Raman nor infrared", "gruneisen_parameter": 0.63, "slope_cm-1_per_GPa": 2.2, "kinetic_energy_and_motion": "O 67%, Mg 32%"}, {"frequency_cm-1": 423, "symmetry": "E1g", "allowed_in": "Raman", "gruneisen_parameter": 1.06, "slope_cm-1_per_GPa": 3.8, "kinetic_energy_and_motion": "O 100%; stretches Ru–O"}, {"frequency_cm-1": 428, "symmetry": "E2u", "allowed_in": "neither Raman nor infrared", "gruneisen_parameter": 0.95, "slope_cm-1_per_GPa": 3.5, "kinetic_energy_and_motion": "O 99%; stretches Ru–O"}, {"frequency_cm-1": 495, "symmetry": "E2g", "allowed_in": "Raman", "gruneisen_parameter": 0.9, "slope_cm-1_per_GPa": 3.8, "kinetic_energy_and_motion": "O 89%; stretches Ru–O"}, {"frequency_cm-1": 495, "symmetry": "E1u", "allowed_in": "infrared", "gruneisen_parameter": 0.92, "slope_cm-1_per_GPa": 3.9, "kinetic_energy_and_motion": "O 87%; stretches Ru–O"}, {"frequency_cm-1": 514, "symmetry": "A2u", "allowed_in": "infrared", "gruneisen_parameter": 0.74, "slope_cm-1_per_GPa": 3.2, "kinetic_energy_and_motion": "O 80%, Ru 15%; stretches Ru–O"}, {"frequency_cm-1": 571, "symmetry": "B1g", "allowed_in": "neither Raman nor infrared", "gruneisen_parameter": 0.56, "slope_cm-1_per_GPa": 2.7, "kinetic_energy_and_motion": "O 86%; stretches Ru–O"}, {"frequency_cm-1": 583, "symmetry": "A1g", "allowed_in": "Raman", "gruneisen_parameter": 0.67, "slope_cm-1_per_GPa": 3.3, "kinetic_energy_and_motion": "O 90%; stretches Ru–O"}, {"frequency_cm-1": 585, "symmetry": "B2u", "allowed_in": "neither Raman nor infrared", "gruneisen_parameter": 0.68, "slope_cm-1_per_GPa": 3.4, "kinetic_energy_and_motion": "O 89%; stretches Ru–O"}, {"frequency_cm-1": 591, "symmetry": "E1g", "allowed_in": "Raman", "gruneisen_parameter": 1.54, "slope_cm-1_per_GPa": 7.7, "kinetic_energy_and_motion": "O 91%; stretches Ru–O"}, {"frequency_cm-1": 601, "symmetry": "E2g", "allowed_in": "Raman", "gruneisen_parameter": 1.47, "slope_cm-1_per_GPa": 7.5, "kinetic_energy_and_motion": "O 86%; stretches Ru–O"}, {"frequency_cm-1": 643, "symmetry": "E2u", "allowed_in": "neither Raman nor infrared", "gruneisen_parameter": 1.4, "slope_cm-1_per_GPa": 7.7, "kinetic_energy_and_motion": "O 93%; stretches Ru–O"}, {"frequency_cm-1": 653, "symmetry": "E1u", "allowed_in": "infrared", "gruneisen_parameter": 1.35, "slope_cm-1_per_GPa": 7.5, "kinetic_energy_and_motion": "O 89%; stretches Ru–O"}, {"frequency_cm-1": 679, "symmetry": "A2u", "allowed_in": "infrared", "gruneisen_parameter": 1.2, "slope_cm-1_per_GPa": 6.9, "kinetic_energy_and_motion": "O 98%; stretches Ru–O"}, {"frequency_cm-1": 716, "symmetry": "B2u", "allowed_in": "neither Raman nor infrared", "gruneisen_parameter": 1.09, "slope_cm-1_per_GPa": 6.7, "kinetic_energy_and_motion": "O 94%; stretches Ru–O"}, {"frequency_cm-1": 762, "symmetry": "B1g", "allowed_in": "neither Raman nor infrared", "gruneisen_parameter": 1.08, "slope_cm-1_per_GPa": 7.0, "kinetic_energy_and_motion": "O 94%; stretches Ru–O"}, {"frequency_cm-1": 766, "symmetry": "A1g", "allowed_in": "Raman", "gruneisen_parameter": 1.04, "slope_cm-1_per_GPa": 6.8, "kinetic_energy_and_motion": "O 95%; stretches Ru–O"}], "bulk_modulus_GPa": 118, "percent_change_of_axes_for_1_percent_of_volume": {"a": 0.34, "c": 0.33}}, "structure": {"cell": {"a": 5.773, "c": 14.167}, "sites": [["Ba", "2b", 0, 0, 0.25], ["Ba", "4f", "1/3", "2/3", 0.0905], ["Mg", "2a", 0, 0, 0], ["Ru", "4f", "1/3", "2/3", 0.6536], ["O", "6h", 0.5165, 0.033, 0.25], ["O", "12k", 0.1717, 0.3434, 0.5833]], "relaxed_in": "r²SCAN", "starting_structure": "a calculated one from the Materials Project"}, "ground_state": {"method": "r²SCAN", "program": "dft", "energy_above_hull_meV_per_atom": 0, "magnetic_order": "antiferromagnetic"}, "notes_on_the_results": {"notes": ["A separate calculation of its harmonic spectrum, by frozen waves, found no imaginary mode at its own wavevectors.", "The remaining notes are on the crystal's structure and ground state.", "Without a U, the gap in r²SCAN of a compound with moments on an open d shell can be several times too narrow.", "The ground state leaves out spin–orbit coupling, which is strong on Ru, and can change or remove the moments, and with them the order and any gap."]}, "run_times": {"this_property": ["r²SCAN relaxation in a fixed cell, 5 runs (30 atoms, 147 k-points, spin-polarised): from 37 s (1 step) to 75 s (5 steps) on 16 vCPUs (AMD EPYC), summing to 4.5 min.", "r²SCAN finite-difference Γ-point phonons with their ground state, 3 runs (30 atoms, 108 k-points, spin-polarised): 11 to 15 min each on 16 vCPUs (AMD EPYC), summing to 38 min.", "Together these used 11 vCPU-hours."]}}